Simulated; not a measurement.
{"formula": "Bi2ZnZrO6", "space_group": "R3", "property": "point defect", "of": {"defect": "Li on Zn's site"}, "method": {"name": "DD-RSH-CAM supercell at one k-point, with the atoms held where r²SCAN left them after a search in PBEsol, and corrected for its size", "program": "VASP 6.6.1, with our DFT code for the band gap and the permittivities, and pydefect 0.10.1 for the correction", "known_error": "Four deep acceptors' levels were 0.4 to 1.2 eV deeper than measured."}, "notes": ["Charges from +1 to −1 were calculated, in a supercell of 60 atoms whose images lie 10.0 Å apart. There, at one mean-value k-point, away from Γ, VASP relaxed nine defect structures with PBEsol, and then, with r²SCAN, the best at each charge that the defect held. A relaxation stops, often at its first step in the second functional, once it is predicted to gain under 4 meV more in the first or 8 meV in the second, and that gain is counted. One that runs out of steps may have up to 50 meV left. The size correction (after Kumagai and Oba) uses a static permittivity of 26 to 39 by axis.", "This Li has no valence electron left to give once the defect's charge is −1, so at +1 the further holes are on the host's atoms. Only the nearest neighbours are listed, so longer bonds may be left out.", "The remaining notes are on the crystal's structure and ground state.", "With spin–orbit coupling a gap in r²SCAN is usually too narrow, so it needn't be nearer the real one than the gap without."], "caution": "Some of these results are doubtful; see the notes after them.", "values": {"host_band_gap_eV": 4.85, "stable_charges": null, "transition_levels": [{"charges": "+1/-1", "above_valence_band_eV": null, "below_conduction_band_eV": null}]}, "structure": {"cell": {"a": 5.761, "c": 14.417}, "sites": [["Bi", "3a", 0, 0, 0], ["Bi", "3a", 0, 0, 0.4999], ["Zn", "3a", 0, 0, 0.2215], ["Zr", "3a", 0, 0, 0.7154], ["O", "9b", 0.0991, 0.3549, 0.7763], ["O", "9b", 0.0974, 0.7345, 0.2766]], "relaxed_in": "r²SCAN", "starting_structure": "a calculated one from the Alexandria database"}, "ground_state": {"method": "r²SCAN", "program": "our DFT code", "energy_above_hull_meV_per_atom": 74, "magnetic_order": "none"}, "notes_on_the_results": {"notes": ["VASP then ran DD-RSH-CAM on two of the defect's structures and on the perfect cell, with the atoms held. Those are the states that were stable in r²SCAN or might become so, and the hybrid hasn't tested any other charge. The valence-band top is the perfect cell's highest level, moved by r²SCAN's step from its k-point to the true top, and the gap of 4.8 eV is DD-RSH-CAM's by our DFT code. These values leave out spin–orbit coupling, which narrows the ground state's gap by 0.44 eV. DD-RSH-CAM's share of exact exchange falls from 100% at short range to 18% at long range, which is the inverse of the crystal's electronic permittivity, and is half way between at 0.3 Å. Where a band edge is made of d levels whose shell isn't full, DD-RSH-CAM's gap can be far too wide: by 1 to 3 eV in the monoxides from MnO to NiO (Liu et al., 2020, J. Phys.: Condens. Matter 32, 015502). In our tests it is 0.7 eV too wide in TiO₂, whose shell is empty, and in LiCoO₂, whose cobalt has no moment, it is 6.5 eV where HSE06 gives 4.2.", "The study in r²SCAN has these doubts. At a charge of +1, but for the move of the valence-band top to HSE06's, holes are bound hardly more deeply than in the perfect crystal, if at all, and may lie on the host. So that charge isn't counted. Whether a charge more positive than 0 is stable isn't known, since that turns on an energy that this method can't give. The hybrid ran only on its structures, so a level beside a charge of +1 isn't settled here either.", "As the Fermi level rises through the gap, the defect's charge seems to go from +1 to −1. (+1/−1) isn't settled: at a charge of 0, the search for a trapped hole found only one that has at most a quarter of its orbital on any one atom, and whose depth this method can't give. Such a carrier can still be a small polaron that one atom shares with its neighbours. By r²SCAN or r²SCAN+rVV10, with the self-interaction taken out, most that we examined had over two thirds of their orbital on seven atoms. Whatever that state's energy, the charges +1 and −1 cross 1.37 eV above the valence-band top and 3.47 eV below the conduction-band bottom, so the acceptor level is at least that deep. The charge of +1 may not be stable at all, since the state at a charge of 0 may lie lower.", "Counting from the valence-band top, the study from r²SCAN's energies, in HSE06's gap of 4.3 eV, has (+1/−1) unsettled at 1.05 eV. Not all of that study's levels are settled.", "At a charge of −1, it has 6 O at 2.08 to 2.37 Å, where Zn had 6 O at 2.04 to 2.29 Å. At a charge of +1, it has 6 O at 2.08 to 2.37 Å, where Zn had 6 O at 2.04 to 2.29 Å.", "The remaining notes are on the crystal's structure and ground state.", "Without spin–orbit coupling, a wide gap in r²SCAN of an oxide of Bi is typically within about 10% of the measured edge of absorption."]}, "run_times": {"this_property": ["Our DFT code, r²SCAN DFPT permittivity and Born charges with their ground state (10 atoms, 4×4×4 k-mesh, further k-points of its own for the field's response): 7 s on 16 vCPUs (AMD EPYC).", "Our DFT code, RPA@r²SCAN dielectric matrix at one q-point with its ground state (10 atoms, 4 k-points, 1,240 empty bands, 150 eV screening cutoff): 9 s on 16 vCPUs (AMD EPYC).", "Our DFT code, DD-RSH-CAM single point (10 atoms, 50 k-points): 24 s on 16 vCPUs (AMD EPYC).", "Our DFT code, DD-RSH-CAM's screened stand-in single point with band energies (10 atoms, 50 k-points, bands at 2 k-points): 58 s on 16 vCPUs (Intel Xeon).", "Our DFT code, r²SCAN single point (10 atoms, 4×4×4 k-mesh): 6 s on 4 vCPUs (AMD EPYC).", "Our DFT code, HSE06 single point with band energies (10 atoms, 50 k-points, bands at 2 k-points): 28 s on 16 vCPUs (Intel Xeon).", "Our DFT code, r²SCAN single point with band energies (10 atoms, 5×5×5 k-mesh, bands at 4 k-points): 9 s on 4 vCPUs (AMD EPYC).", "Our DFT code, r²SCAN DFPT Γ-point phonons, permittivity and Born charges with their ground state (10 atoms, 4×4×4 k-mesh, further k-points of its own for the field's response): 21 s on 16 vCPUs (AMD EPYC).", "pydefect, finite-size charge corrections, 17 runs: 2 to 3 s each on 4 vCPUs (AMD EPYC), summing to 41 s.", "Its runs, timed or not, include those on the perfect crystal, and the semilocal search for the defect's structures."]}}